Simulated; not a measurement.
{"formula": "Zr4Ru3Zn", "space_group": "Pmmm", "property": "electric field gradients and quadrupole couplings", "method": {"name": "r²SCAN", "program": "dft", "known_error": "In our tests on 74 crystals, 83 quadrupole couplings of various elements lay typically 10% from the measured ones, and within 25% four times in five, though small ones can be far off."}, "notes": ["The gradients are for atoms at rest. Vzz is the tensor's principal value of largest size. A coupling is the size of eQVzz/h, for the isotope's tabulated quadrupole moment Q (Stone, IAEA, INDC(NDS)-0833, 2021). A site's number counts its element's sites in the structure's order."], "caution": "Some of these results are doubtful; see the notes after them.", "values": {"sites": {"Zr1": {"Vzz_1e21_V_per_m2": 0.64, "asymmetry": 0.18, "isotope": "91Zr", "quadrupole_coupling_size_MHz": 2.73, "highest_NQR_line_MHz": 0.814}, "Zr2": {"Vzz_1e21_V_per_m2": -6.71, "asymmetry": 0.94, "isotope": "91Zr", "quadrupole_coupling_size_MHz": 28.5, "highest_NQR_line_MHz": 7.62}, "Zr3": {"Vzz_1e21_V_per_m2": -3.59, "asymmetry": 0.69, "isotope": "91Zr", "quadrupole_coupling_size_MHz": 15.3, "highest_NQR_line_MHz": 4.25}, "Ru1": {"Vzz_1e21_V_per_m2": -0.26, "asymmetry": 0.09, "isotope": "101Ru", "quadrupole_coupling_size_MHz": 2.87, "highest_NQR_line_MHz": 0.859}, "Ru2": {"Vzz_1e21_V_per_m2": -0.82, "asymmetry": 0.41, "isotope": "101Ru", "quadrupole_coupling_size_MHz": 9.17, "highest_NQR_line_MHz": 2.67}, "Zn": {"Vzz_1e21_V_per_m2": -1.99, "asymmetry": 0.15, "Vzz_axis": "along a", "isotope": "67Zn", "quadrupole_coupling_size_MHz": 5.87, "highest_NQR_line_MHz": 1.75}}}, "structure": {"cell": {"a": 3.27, "b": 4.63, "c": 9.288}, "sites": [["Zr", "1a", 0, 0, 0], ["Zr", "1c", 0, 0, 0.5], ["Zr", "2r", 0, 0.5, 0.2459], ["Ru", "1f", 0.5, 0.5, 0], ["Ru", "2s", 0.5, 0, 0.2492], ["Zn", "1h", 0.5, 0.5, 0.5]], "relaxed_in": "r²SCAN", "starting_structure": "a calculated one from the Alexandria database"}, "ground_state": {"method": "r²SCAN", "program": "dft", "energy_above_hull_meV_per_atom": 24, "magnetic_order": "none"}, "notes_on_the_results": {"notes": ["At Zr1, Zr2, Zr3, Ru1 and Ru2, a coarser mesh of k-points may change the gradient by up to a quarter, or by 0.04 × 10²¹ V/m² where it is small.", "Where the asymmetry is near 1, Vzz's sign and axis say little."]}, "run_times": {"this_property": ["r²SCAN single point with electric field gradients, 2 runs (8 atoms): 14 s (1,300 k-points) and 25 s (2,808 k-points) on 16 vCPUs (AMD EPYC)."]}}